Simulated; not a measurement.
{"formula": "U5Ge4", "space_group": "P6_3/mcm", "property": "relaxed structure and formation energy", "method": {"name": "r²SCAN", "program": "dft", "known_error": "On compounds of Pa to Cm in our tests, with or without rVV10, it missed over 50 measured formation enthalpies by 0.07 to 0.08 eV per atom and 147 volumes by 2.2% on average. Its competing phases and elements may have used any of our builds. Put on one zero, their energies agreed within 0.13 meV per atom in nine of ten, but about one magnetic run in fifty ended in another state."}, "notes": ["A learned potential took the relaxation's first steps, and DFT finished it. No distortion of lower symmetry was looked for, except any that an order of spins or orbitals brings, so the crystal may be unstable against one.", "The values with spin–orbit coupling rest on a further run, with no atom moved and the spins started along c. All the others leave it out. With Pa to Cm we haven't tested the coupling's effect on the formation energy against measurement, and it can differ much between functionals and between programs.", "The hull is built from a list of measured and predicted phases of these elements, in the same method. Most of those were relaxed by a learned potential and then loosely by DFT, which in a few left the potential's cell as it was.", "In our tests the cohesive energies of Th to Cm missed by up to 1 eV per atom.", "The states at the Fermi level are averaged over about 0.1 eV.", "A label such as U1 counts that element's sites, in the structure's order.", "The formation energy is relative to α-U and diamond Ge.", "Our list of phases has no other structure of this formula, so none was compared.", "A partly filled 5f shell has several states in r²SCAN, and a calculation can end in one that is up to 0.1 eV per atom above the lowest, with another gap and another ranking of the magnetic orders. In our tests, r²SCAN's volumes for metals with moments on uranium ran from 4% too small to 7% too large.", "The moments on uranium are the spins alone, without the orbital moment, which opposes the spin and is usually as large or larger. The real moments on uranium, and their order, may be quite different, and in many such metals they vanish.", "Uranium has no stable isotope, so this crystal is radioactive.", "DFT can miss strong correlation in the 5f bands of uranium, so the real states at the Fermi level may be quite different.", "r²SCAN can give a metal moments that are too large, or that the real one lacks, and can choose the wrong order."], "caution": "Some of these results are doubtful; see the notes after them.", "values": {"formation_energy_eV_per_atom": -0.384, "energy_above_hull_meV_per_atom": 0, "cohesive_energy_eV_per_atom": 5.14, "band_gap_eV": 0.0, "states_at_fermi_level_per_eV_per_atom": 0.85, "unenhanced_sommerfeld_coefficient_mJ_per_K2_per_mol_of_atoms": 2.0, "density_g_per_cm3": 11.81, "volume_Å3_per_atom": 23.13, "magnetic_order": "ferromagnetic", "kind_of_order_is_decided_in_this_method": true, "net_moment_μB_per_formula_unit": 14.9, "formation_energy_with_spin_orbit_eV_per_atom": -0.386, "band_gap_with_spin_orbit_eV": 0.0, "states_at_fermi_level_with_spin_orbit_per_eV_per_atom": 1.14, "dimensions_of_bonding": 3, "is_polar": false, "nearest_neighbours_Å": {"U–Ge": 2.91, "U–U": 3.0}, "neighbours": {"U1": "8 U (2 at 3.00 and 6 at 3.59 Å) and 6 Ge at 3.18 Å", "U2": "7 Ge at 2.91 to 3.13 Å and 4 U at 3.59 Å", "Ge1": "6 U at 2.91 Å and 2 Ge at 3.00 Å", "Ge2": "9 U at 3.05 to 3.18 Å"}, "lowest_mixture_of_other_formulas": [{"formula": "UGe", "space_group": "Pnma", "share_of_atoms": 0.667, "formation_energy_eV_per_atom": -0.373, "structure_is_by_analogy": true}, {"formula": "U2Ge", "space_group": "C2/m", "share_of_atoms": 0.333, "formation_energy_eV_per_atom": -0.31, "structure_is_from": "Alexandria"}], "energy_above_that_mixture_meV_per_atom": -33}, "structure": {"cell": {"a": 8.955, "c": 5.995}, "sites": [["U", "4d", "1/3", "2/3", 0], ["U", "6g", 0.2781, 0, 0.25], ["Ge", "2b", 0, 0, 0], ["Ge", "6g", 0.6208, 0, 0.25]], "relaxed_in": "r²SCAN", "before_relaxation": {"source": "a calculated one from the Materials Project", "left_out_as_compressed": true, "compared_with": "the relaxed cell, which is over 3% larger"}}, "measured": ["Measurements find no magnetic order (quoted by Alex et al., arXiv:2601.03902, 2026)."], "notes_on_the_results": {"notes": ["The relaxed crystal is itself among the listed phases, one from the Materials Project, and the Materials Project or the COD lists a sample in its space group.", "Spin–orbit coupling's change in the states at the Fermi level is so large that it may come from a sharp peak in the density of states, and is then unreliable."]}, "run_times": {"relaxation_and_ground_state": ["r²SCAN single point, 3 runs (18 atoms): from 18 s (175 k-points, light settings) to 71 s (24 k-points, spin-polarised) on 4 vCPUs (AMD EPYC), summing to 2.1 min.", "r²SCAN single point, 10 runs (spin-polarised): from 35 s (18 atoms, 324 k-points) to 3.6 min (18 atoms, 252 k-points) on 16 vCPUs (AMD EPYC), summing to 13 min.", "r²SCAN relaxation, 5 runs (18 atoms, spin-polarised): from 4.8 min (175 k-points, 6 steps) to 50 min (175 k-points, 9 steps) on 16 vCPUs (AMD EPYC), summing to 1.7 h.", "r²SCAN relaxation (18 atoms, 120 k-points, spin-polarised, 17 steps): 1.8 h on 32 vCPUs (AMD EPYC).", "r²SCAN single point, 5 runs (18 atoms, spin-polarised, light settings): from 52 s to 3.0 min (both of those: 175 k-points) on 16 vCPUs (AMD EPYC), summing to 7.3 min.", "r²SCAN relaxation, with its SCF unconverged (18 atoms, 120 k-points, spin-polarised): 5.6 min on 16 vCPUs (AMD EPYC).", "r²SCAN single point with band energies (18 atoms, 324 k-points, bands at 78 k-points, spin-polarised): 63 s on 16 vCPUs (AMD EPYC).", "r²SCAN single point with density of states (18 atoms, 80 k-points, 640-point k-mesh for the density of states, spin-polarised): 38 s on 16 vCPUs (AMD EPYC).", "r²SCAN+SOC single point with density of states (18 atoms, 80 k-points, 640-point k-mesh for the density of states): 1.7 min on 16 vCPUs (AMD EPYC).", "Together these used 93 vCPU-hours."]}}